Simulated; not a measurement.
{"formula": "Pb2(BO3)F", "space_group": "P6_3/m", "property": "electric field gradients and quadrupole couplings", "method": {"name": "r²SCAN", "program": "dft", "known_error": "In our tests on 74 crystals, 83 quadrupole couplings of various elements lay typically 10% from the measured ones, and within 25% four times in five, though small ones can be far off."}, "notes": ["The gradients are for atoms at rest. Vzz is the tensor's principal value of largest size. A coupling is the size of eQVzz/h, for the isotope's tabulated quadrupole moment Q (Stone, IAEA, INDC(NDS)-0833, 2021). A site's number counts its element's sites in the structure's order.", "Spin–orbit coupling is left out, which can move the gradients at and beside Pb. In our tests it moved some heavy elements' by next to nothing, and Bi's in Bi₂Se₃ by over half.", "We haven't compared a gradient at Pb with measurement, so the known error doesn't cover it.", "The remaining notes are on the crystal's structure and ground state.", "The gap in r²SCAN is typically 20 to 30% too narrow, by our tests.", "With spin–orbit coupling a gap in r²SCAN is usually too narrow, so it needn't be nearer the real one than the gap without."], "caution": "The crystal's structure or ground state is in some doubt; see the notes after the results.", "values": {"sites": {"Pb": {"Vzz_1e21_V_per_m2": -31.6, "asymmetry": 0.29}, "B": {"Vzz_1e21_V_per_m2": 2.75, "asymmetry": 0.05, "Vzz_axis": "at right angles to c", "isotope": "11B", "quadrupole_coupling_size_MHz": 2.7, "highest_NQR_line_MHz": 1.35}, "O1": {"Vzz_1e21_V_per_m2": 3.55, "asymmetry": 0.72, "isotope": "17O", "quadrupole_coupling_size_MHz": 2.2, "highest_NQR_line_MHz": 0.609}, "O2": {"Vzz_1e21_V_per_m2": -8.5, "asymmetry": 0.36, "isotope": "17O", "quadrupole_coupling_size_MHz": 5.26, "highest_NQR_line_MHz": 1.54}, "F1": {"Vzz_1e21_V_per_m2": 0.21, "asymmetry": 0.0}, "F2": {"Vzz_1e21_V_per_m2": -2.29, "asymmetry": 0.0}}}, "structure": {"cell": {"a": 7.292, "c": 14.668}, "sites": [["Pb", "12i", 0.0118, 0.3252, 0.1065], ["B", "6h", 0.0071, 0.6414, 0.25], ["O", "6h", 0.0014, 0.4489, 0.25], ["O", "12i", 0.0072, 0.7318, 0.1674], ["F", "2b", 0, 0, 0], ["F", "4f", "1/3", "2/3", 0.0705]], "relaxed_in": "r²SCAN", "starting_structure": "a measured one from the Crystallography Open Database"}, "ground_state": {"method": "r²SCAN", "program": "dft", "energy_above_hull_meV_per_atom": 0, "magnetic_order": "none"}, "notes_on_the_results": {"notes": ["Among the atoms of B, Vzz lies along 3 different directions.", "By Löwdin's projections, B's p orbital along the axis of Vzz holds 0.51 electrons, and the two across it 0.64 each on average. These counts move charge from anions to cations, so they compare only between sites with like neighbours, and to about 0.03 electron. In our tests an imbalance of under 0.2 electron followed the gradient poorly.", "The remaining notes are on the crystal's structure and ground state.", "The ground state's band edges weren't searched for again with spin–orbit coupling, so its gap with that may be too wide."]}, "run_times": {"this_property": ["r²SCAN single point with electric field gradients (42 atoms, 75 k-points): 14 s on 16 vCPUs (AMD EPYC).", "r²SCAN single point (42 atoms, 75 k-points): 20 s on 16 vCPUs (AMD EPYC).", "Together these used 9.1 vCPU-minutes."]}}